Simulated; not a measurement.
{"formula": "KTlCl4", "space_group": "I4_1/a", "property": "spin–orbit splittings at the band edges", "method": {"name": "r²SCAN with spin–orbit coupling", "program": "dft", "known_error": "In our tests on 11 semiconductors with no atom heavier than tellurium, r²SCAN's split-off energies were typically 5% under the measured ones (in Carrier and Wei, arXiv:cond-mat/0403409), while its gaps are usually too narrow, and its spin splittings have had only one test against measurement (Sakano et al., arXiv:1205.3005)."}, "notes": ["The bands, and so the gap, were made self-consistent with spin–orbit coupling, with no atom moved.", "The crystal has an inversion, which with time reversal keeps every level twofold, so no band's spins are split.", "The remaining notes are on the crystal's structure and ground state.", "The gap of a halide in r²SCAN+rVV10 is typically 25 to 35% too narrow, by our tests."], "caution": "The crystal's structure or ground state is in some doubt; see the notes after the results.", "values": {"r²SCAN_gap_without_the_coupling_eV": 2.75, "r²SCAN_gap_with_the_coupling_eV": 2.74, "valence_top_at": "Γ", "conduction_bottom_at": "Γ", "valence_spin_splitting_meV": 0, "valence_spin_splitting_coefficient_α_eV_Å": 0, "conduction_spin_splitting_meV": 0, "conduction_spin_splitting_coefficient_α_eV_Å": 0}, "structure": {"origin_choice": 2, "cell": {"a": 6.888, "c": 14.901}, "sites": [["K", "4a", 0, 0.25, 0.125], ["Tl", "4b", 0, 0.25, 0.625], ["Cl", "16f", 0.1733, 0.0037, 0.7138]], "relaxed_in": "r²SCAN+rVV10", "starting_structure": "a measured one from the Crystallography Open Database"}, "ground_state": {"method": "r²SCAN+rVV10", "program": "dft", "energy_above_hull_meV_per_atom": 0, "magnetic_order": "none"}, "notes_on_the_results": {"notes": ["Without the coupling, neither edge is a threefold level that lies clear of the other bands, so no split-off energy is given.", "The remaining notes are on the crystal's structure and ground state.", "Only estimates put some other structures of this formula higher, so one may still be lower. They rest on stored DFT results in the DFT code's r²SCAN, shifted by a fit to the scale of the DFT code's r²SCAN+rVV10. Only the shift depends on structures that a learned potential relaxed."]}, "run_times": {"this_property": ["r²SCAN single point, 2 runs (12 atoms): 8 s (32 k-points) and 13 s (128 k-points) on 4 vCPUs (AMD EPYC).", "r²SCAN single point with band energies, 2 runs (12 atoms, 32 k-points): 8 s (bands at 4 k-points) and 16 s (bands at 34 k-points) on 4 vCPUs (AMD EPYC).", "r²SCAN+SOC single point with band energies (12 atoms, 32 k-points, with a search for the band edges over many further k-points): 14 s on 16 vCPUs (AMD EPYC).", "Together these used 6.7 vCPU-minutes."]}}